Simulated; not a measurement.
{"series": "Core levels of the products of the adsorption of HfCp2Me2 on the metals, nitrides and oxides that meet in selective deposition", "what_changes": "the surface", "about": "These values are gathered from the members' own records, and the series may have further members that aren't given here. A pair of members is compared in the methods that have both. The methods disagree on it if two put it in opposite orders, each by more than any stated margin, and it's otherwise too close to tell if one is within that margin. Signs are counted likewise. A percentage is null where the mean size is within the margin. Agreement between methods doesn't show that they're right.", "quantities": [{"quantity": "Hf 4f7/2 binding energy from the Fermi level, in eV", "methods_and_checks": ["Plane-wave PAW DFT in VASP 6.6.1, as the difference of total energies with and without a core hole, corrected on a surface for the hole's periodic images. Each functional takes the same structure, which r²SCAN+rVV10 in our DFT code relaxed, mostly from a learned potential's proposal. Each element's binding energies are tied to one measured line, so the functionals' agreement on their size shows little, and it's their changes between members that test them. The runs have a frozen core, and on our test molecules r²SCAN's 2p shifts of Al, Si, P and S were on average 6 to 7% larger than all-electron PySCF's, by up to 0.6 eV, and some metals' were off by as large a share or more. A small shift whose initial- and final-state parts nearly cancel can be off by a larger one. A member with unlike atoms of an element gives the sort that its note names. Unless the quantity names an element, that atom can be of another element from one member to the next, as the one that binds comes first. Outside metals each face has its own zero, its vacuum level, so a change of binding energy between faces includes that of their potentials, and spectra wouldn't show it as it stands. Members can differ in their site and coverage, and their own records have the known errors."], "members": [{"member": "bare Ru(0001)", "note": "4f7/2 of Hf in C11H13Hf, bonded to H and 11 C, and to 2 Ru of the surface; its own record has a doubt; its sort is unchecked against measurements", "r²SCAN": 15.58, "RPBE": 15.48, "PBEsol": 15.41}, {"member": "Ru(0001), with a quarter layer of O in hcp hollows (2×2)", "note": "4f7/2 of Hf in C11H13Hf, bonded to 11 C, and to O of the surface; its sort is unchecked against measurements", "r²SCAN": 15.69, "RPBE": 15.54, "PBEsol": 15.4}, {"member": "bare Mo(110)", "note": "4f7/2 of Hf in C11H13Hf, bonded to H and 11 C, and to 3 Mo of the surface; its sort is unchecked against measurements", "r²SCAN": 15.45, "RPBE": 15.33, "PBEsol": 15.25}, {"member": "Mo(110), with half a layer of O in threefold hollows (2×1)", "note": "4f7/2 of Hf in C11H13Hf, bonded to 11 C, and to 2 O of the surface; its sort is unchecked against measurements", "r²SCAN": 16.13, "RPBE": 15.97, "PBEsol": 15.84}, {"member": "bare W(110)", "note": "4f7/2 of Hf in C10H10Hf, bonded to 8 C, and to 4 W of the surface; its sort is unchecked against measurements", "r²SCAN": 14.8, "RPBE": 14.73, "PBEsol": 14.67}], "agreement": {"margin": 0.1, "all methods": {"on_each_member's_sign": {"agree": 5, "disagree": 0}, "on_each_pair's_order": {"agree": 9, "disagree": 0, "too_close_to_tell": 1}}, "RPBE against r²SCAN": {"on_each_member's_sign": {"agree": 5, "disagree": 0}, "on_each_pair's_order": {"agree": 9, "disagree": 0, "too_close_to_tell": 1}, "mean_difference": -0.12, "mean_absolute_difference_as_percent_of_the_mean_size": 0.8, "mean_absolute_difference_in_changes_between_members_as_percent_of_their_mean_size": 7.9}, "PBEsol against r²SCAN": {"on_each_member's_sign": {"agree": 5, "disagree": 0}, "on_each_pair's_order": {"agree": 9, "disagree": 0, "too_close_to_tell": 1}, "mean_difference": -0.216, "mean_absolute_difference_as_percent_of_the_mean_size": 1.4, "mean_absolute_difference_in_changes_between_members_as_percent_of_their_mean_size": 15.2}}}, {"quantity": "shift from free HfCp2Me2's Hf bonded to 12 C, in eV", "methods_and_checks": ["Plane-wave PAW DFT in VASP 6.6.1, as the difference of total energies with and without a core hole, corrected on a surface for the hole's periodic images. Each functional takes the same structure, which r²SCAN+rVV10 in our DFT code relaxed, mostly from a learned potential's proposal. Each element's binding energies are tied to one measured line, so the functionals' agreement on their size shows little, and it's their changes between members that test them. The runs have a frozen core, and on our test molecules r²SCAN's 2p shifts of Al, Si, P and S were on average 6 to 7% larger than all-electron PySCF's, by up to 0.6 eV, and some metals' were off by as large a share or more. A small shift whose initial- and final-state parts nearly cancel can be off by a larger one. A member with unlike atoms of an element gives the sort that its note names. Unless the quantity names an element, that atom can be of another element from one member to the next, as the one that binds comes first. Outside metals each face has its own zero, its vacuum level, so a change of binding energy between faces includes that of their potentials, and spectra wouldn't show it as it stands. Members can differ in their site and coverage, and their own records have the known errors."], "members": [{"member": "bare Ru(0001)", "note": "4f7/2 of Hf in C11H13Hf, bonded to H and 11 C, and to 2 Ru of the surface; counted from free HfCp2Me2's Hf bonded to 12 C; its own record has a doubt; its sort is unchecked against measurements", "r²SCAN": -0.33, "RPBE": -0.43, "PBEsol": -0.2}, {"member": "Ru(0001), with a quarter layer of O in hcp hollows (2×2)", "note": "4f7/2 of Hf in C11H13Hf, bonded to 11 C, and to O of the surface; counted from free HfCp2Me2's Hf bonded to 12 C; its sort is unchecked against measurements", "r²SCAN": -0.06, "RPBE": -0.22, "PBEsol": -0.09}, {"member": "bare Mo(110)", "note": "4f7/2 of Hf in C11H13Hf, bonded to H and 11 C, and to 3 Mo of the surface; counted from free HfCp2Me2's Hf bonded to 12 C; its sort is unchecked against measurements", "r²SCAN": -0.87, "RPBE": -1.01, "PBEsol": -0.8}, {"member": "Mo(110), with half a layer of O in threefold hollows (2×1)", "note": "4f7/2 of Hf in C11H13Hf, bonded to 11 C, and to 2 O of the surface; counted from free HfCp2Me2's Hf bonded to 12 C; its sort is unchecked against measurements", "r²SCAN": 0.26, "RPBE": 0.09, "PBEsol": 0.2}, {"member": "bare W(110)", "note": "4f7/2 of Hf in C10H10Hf, bonded to 8 C, and to 4 W of the surface; counted from free HfCp2Me2's Hf bonded to 12 C; its sort is unchecked against measurements", "r²SCAN": -1.25, "RPBE": -1.37, "PBEsol": -1.2}], "agreement": {"margin": 0.1, "all methods": {"on_each_member's_sign": {"agree": 3, "disagree": 0, "too_close_to_tell": 2}, "on_each_pair's_order": {"agree": 10, "disagree": 0}}, "RPBE against r²SCAN": {"on_each_member's_sign": {"agree": 3, "disagree": 0, "too_close_to_tell": 2}, "on_each_pair's_order": {"agree": 10, "disagree": 0}, "mean_difference": -0.138, "mean_absolute_difference_as_percent_of_the_mean_size": 24.9, "mean_absolute_difference_in_changes_between_members_as_percent_of_their_mean_size": 4.7}, "PBEsol against r²SCAN": {"on_each_member's_sign": {"agree": 4, "disagree": 0, "too_close_to_tell": 1}, "on_each_pair's_order": {"agree": 10, "disagree": 0}, "mean_difference": 0.032, "mean_absolute_difference_as_percent_of_the_mean_size": 12.3, "mean_absolute_difference_in_changes_between_members_as_percent_of_their_mean_size": 12.5}}}, {"quantity": "C 1s binding energy from the Fermi level, in eV", "methods_and_checks": ["Plane-wave PAW DFT in VASP 6.6.1, as the difference of total energies with and without a core hole, corrected on a surface for the hole's periodic images. Each functional takes the same structure, which r²SCAN+rVV10 in our DFT code relaxed, mostly from a learned potential's proposal. Each element's binding energies are tied to one measured line, so the functionals' agreement on their size shows little, and it's their changes between members that test them. The runs have a frozen core, and on our test molecules r²SCAN's 2p shifts of Al, Si, P and S were on average 6 to 7% larger than all-electron PySCF's, by up to 0.6 eV, and some metals' were off by as large a share or more. A small shift whose initial- and final-state parts nearly cancel can be off by a larger one. A member with unlike atoms of an element gives the sort that its note names. Unless the quantity names an element, that atom can be of another element from one member to the next, as the one that binds comes first. Outside metals each face has its own zero, its vacuum level, so a change of binding energy between faces includes that of their potentials, and spectra wouldn't show it as it stands. Members can differ in their site and coverage, and their own records have the known errors."], "members": [{"member": "bare Ru(0001)", "note": "1s of C in CH3, bonded to 3 H, and to 3 Ru of the surface; its own record has a doubt; its sort is unchecked against measurements", "r²SCAN": 284.26, "RPBE": 284.32, "PBEsol": 284.37}, {"member": "Ru(0001), with a quarter layer of O in hcp hollows (2×2)", "note": "1s of C in CH3, bonded to 3 H, and to Ru of the surface; its sort is unchecked against measurements", "r²SCAN": 282.59, "RPBE": 282.68, "PBEsol": 282.7}, {"member": "bare Mo(110)", "note": "1s of C in CH3, bonded to 3 H, and to 3 Mo of the surface; its sort is unchecked against measurements", "r²SCAN": 284.29, "RPBE": 284.34, "PBEsol": 284.39}, {"member": "Mo(110), with half a layer of O in threefold hollows (2×1)", "note": "1s of C in CH3, bonded to 3 H, and to 3 Mo of the surface; its sort is unchecked against measurements", "r²SCAN": 283.88, "RPBE": 283.96, "PBEsol": 284.02}, {"member": "bare W(110)", "note": "1s of C in CH3, bonded to 3 H, and to 3 W of the surface; its sort is unchecked against measurements", "r²SCAN": 284.37, "RPBE": 284.4, "PBEsol": 284.46}], "agreement": {"margin": 0.1, "all methods": {"on_each_member's_sign": {"agree": 5, "disagree": 0}, "on_each_pair's_order": {"agree": 7, "disagree": 0, "too_close_to_tell": 3}}, "RPBE against r²SCAN": {"on_each_member's_sign": {"agree": 5, "disagree": 0}, "on_each_pair's_order": {"agree": 7, "disagree": 0, "too_close_to_tell": 3}, "mean_difference": 0.062, "mean_absolute_difference_as_percent_of_the_mean_size": 0.0, "mean_absolute_difference_in_changes_between_members_as_percent_of_their_mean_size": 3.8}, "PBEsol against r²SCAN": {"on_each_member's_sign": {"agree": 5, "disagree": 0}, "on_each_pair's_order": {"agree": 7, "disagree": 0, "too_close_to_tell": 3}, "mean_difference": 0.11, "mean_absolute_difference_as_percent_of_the_mean_size": 0.0, "mean_absolute_difference_in_changes_between_members_as_percent_of_their_mean_size": 2.8}}}, {"quantity": "shift from free HfCp2Me2's C bonded to 3 H and Hf, in eV", "methods_and_checks": ["Plane-wave PAW DFT in VASP 6.6.1, as the difference of total energies with and without a core hole, corrected on a surface for the hole's periodic images. Each functional takes the same structure, which r²SCAN+rVV10 in our DFT code relaxed, mostly from a learned potential's proposal. Each element's binding energies are tied to one measured line, so the functionals' agreement on their size shows little, and it's their changes between members that test them. The runs have a frozen core, and on our test molecules r²SCAN's 2p shifts of Al, Si, P and S were on average 6 to 7% larger than all-electron PySCF's, by up to 0.6 eV, and some metals' were off by as large a share or more. A small shift whose initial- and final-state parts nearly cancel can be off by a larger one. A member with unlike atoms of an element gives the sort that its note names. Unless the quantity names an element, that atom can be of another element from one member to the next, as the one that binds comes first. Outside metals each face has its own zero, its vacuum level, so a change of binding energy between faces includes that of their potentials, and spectra wouldn't show it as it stands. Members can differ in their site and coverage, and their own records have the known errors."], "members": [{"member": "bare Ru(0001)", "note": "1s of C in CH3, bonded to 3 H, and to 3 Ru of the surface; counted from free HfCp2Me2's C bonded to 3 H and Hf; its own record has a doubt; its sort is unchecked against measurements", "r²SCAN": 0.88, "RPBE": 0.78, "PBEsol": 0.98}, {"member": "Ru(0001), with a quarter layer of O in hcp hollows (2×2)", "note": "1s of C in CH3, bonded to 3 H, and to Ru of the surface; counted from free HfCp2Me2's C bonded to 3 H and Hf; its sort is unchecked against measurements", "r²SCAN": -0.63, "RPBE": -0.71, "PBEsol": -0.56}, {"member": "bare Mo(110)", "note": "1s of C in CH3, bonded to 3 H, and to 3 Mo of the surface; counted from free HfCp2Me2's C bonded to 3 H and Hf; its sort is unchecked against measurements", "r²SCAN": 0.5, "RPBE": 0.37, "PBEsol": 0.57}, {"member": "Mo(110), with half a layer of O in threefold hollows (2×1)", "note": "1s of C in CH3, bonded to 3 H, and to 3 Mo of the surface; counted from free HfCp2Me2's C bonded to 3 H and Hf; its sort is unchecked against measurements", "r²SCAN": 0.55, "RPBE": 0.45, "PBEsol": 0.61}, {"member": "bare W(110)", "note": "1s of C in CH3, bonded to 3 H, and to 3 W of the surface; counted from free HfCp2Me2's C bonded to 3 H and Hf; its sort is unchecked against measurements", "r²SCAN": 0.86, "RPBE": 0.68, "PBEsol": 0.81}], "agreement": {"margin": 0.1, "all methods": {"on_each_member's_sign": {"agree": 5, "disagree": 0}, "on_each_pair's_order": {"agree": 8, "disagree": 0, "too_close_to_tell": 2}}, "RPBE against r²SCAN": {"on_each_member's_sign": {"agree": 5, "disagree": 0}, "on_each_pair's_order": {"agree": 8, "disagree": 0, "too_close_to_tell": 2}, "mean_difference": -0.118, "mean_absolute_difference_as_percent_of_the_mean_size": 17.3, "mean_absolute_difference_in_changes_between_members_as_percent_of_their_mean_size": 6.8}, "PBEsol against r²SCAN": {"on_each_member's_sign": {"agree": 5, "disagree": 0}, "on_each_pair's_order": {"agree": 8, "disagree": 0, "too_close_to_tell": 2}, "mean_difference": 0.05, "mean_absolute_difference_as_percent_of_the_mean_size": 10.2, "mean_absolute_difference_in_changes_between_members_as_percent_of_their_mean_size": 9.2}}}, {"quantity": "shift from free HfCp2Me2's C bonded to H, 2 C and Hf, in eV", "methods_and_checks": ["Plane-wave PAW DFT in VASP 6.6.1, as the difference of total energies with and without a core hole, corrected on a surface for the hole's periodic images. Each functional takes the same structure, which r²SCAN+rVV10 in our DFT code relaxed, mostly from a learned potential's proposal. Each element's binding energies are tied to one measured line, so the functionals' agreement on their size shows little, and it's their changes between members that test them. The runs have a frozen core, and on our test molecules r²SCAN's 2p shifts of Al, Si, P and S were on average 6 to 7% larger than all-electron PySCF's, by up to 0.6 eV, and some metals' were off by as large a share or more. A small shift whose initial- and final-state parts nearly cancel can be off by a larger one. A member with unlike atoms of an element gives the sort that its note names. Unless the quantity names an element, that atom can be of another element from one member to the next, as the one that binds comes first. Outside metals each face has its own zero, its vacuum level, so a change of binding energy between faces includes that of their potentials, and spectra wouldn't show it as it stands. Members can differ in their site and coverage, and their own records have the known errors."], "members": [{"member": "bare Ru(0001)", "note": "1s of C in C11H13Hf, bonded to H, 2 C and Hf, and to Ru of the surface; counted from free HfCp2Me2's C bonded to H, 2 C and Hf; its own record has a doubt; its sort is unchecked against measurements", "r²SCAN": -0.52, "RPBE": -0.63, "PBEsol": -0.41}, {"member": "Ru(0001), with a quarter layer of O in hcp hollows (2×2)", "note": "1s of C in C11H13Hf, bonded to H, 2 C and Hf; counted from free HfCp2Me2's C bonded to H, 2 C and Hf; its sort is unchecked against measurements", "r²SCAN": -0.21, "RPBE": -0.34, "PBEsol": -0.24}, {"member": "bare Mo(110)", "note": "1s of C in C11H13Hf, bonded to 2 C and Hf, and to 2 Mo of the surface; counted from free HfCp2Me2's C bonded to H, 2 C and Hf; its sort is unchecked against measurements", "r²SCAN": -1.39, "RPBE": -1.44, "PBEsol": -1.17}, {"member": "Mo(110), with half a layer of O in threefold hollows (2×1)", "note": "1s of C in C11H13Hf, bonded to H, 2 C and Hf; counted from free HfCp2Me2's C bonded to H, 2 C and Hf; its sort is unchecked against measurements", "r²SCAN": -0.45, "RPBE": -0.56, "PBEsol": -0.46}, {"member": "bare W(110)", "note": "1s of C in C10H10Hf, bonded to H and 2 C, and to 2 W of the surface; counted from free HfCp2Me2's C bonded to H, 2 C and Hf; its sort is unchecked against measurements", "r²SCAN": -0.72, "RPBE": -0.82, "PBEsol": -0.63}], "agreement": {"margin": 0.1, "all methods": {"on_each_member's_sign": {"agree": 5, "disagree": 0}, "on_each_pair's_order": {"agree": 9, "disagree": 0, "too_close_to_tell": 1}}, "RPBE against r²SCAN": {"on_each_member's_sign": {"agree": 5, "disagree": 0}, "on_each_pair's_order": {"agree": 9, "disagree": 0, "too_close_to_tell": 1}, "mean_difference": -0.1, "mean_absolute_difference_as_percent_of_the_mean_size": 15.2, "mean_absolute_difference_in_changes_between_members_as_percent_of_their_mean_size": 6.5}, "PBEsol against r²SCAN": {"on_each_member's_sign": {"agree": 5, "disagree": 0}, "on_each_pair's_order": {"agree": 9, "disagree": 0, "too_close_to_tell": 1}, "mean_difference": 0.076, "mean_absolute_difference_as_percent_of_the_mean_size": 14.0, "mean_absolute_difference_in_changes_between_members_as_percent_of_their_mean_size": 23.6}}}, {"quantity": "shift from the substrate's own line, of a surface atom that the species has changed, in eV", "methods_and_checks": ["Plane-wave PAW DFT in VASP 6.6.1, as the difference of total energies with and without a core hole, corrected on a surface for the hole's periodic images. Each functional takes the same structure, which r²SCAN+rVV10 in our DFT code relaxed, mostly from a learned potential's proposal. Each element's binding energies are tied to one measured line, so the functionals' agreement on their size shows little, and it's their changes between members that test them. The runs have a frozen core, and on our test molecules r²SCAN's 2p shifts of Al, Si, P and S were on average 6 to 7% larger than all-electron PySCF's, by up to 0.6 eV, and some metals' were off by as large a share or more. A small shift whose initial- and final-state parts nearly cancel can be off by a larger one. A member with unlike atoms of an element gives the sort that its note names. Unless the quantity names an element, that atom can be of another element from one member to the next, as the one that binds comes first. Outside metals each face has its own zero, its vacuum level, so a change of binding energy between faces includes that of their potentials, and spectra wouldn't show it as it stands. Members can differ in their site and coverage, and their own records have the known errors."], "members": [{"member": "bare Ru(0001)", "note": "3d5/2 of surface Ru bonded to 9 Ru, and to C and Hf of the species; its own record has a doubt; its sort is unchecked against measurements", "r²SCAN": -0.23, "RPBE": -0.22, "PBEsol": -0.22}, {"member": "Ru(0001), with a quarter layer of O in hcp hollows (2×2)", "note": "3d5/2 of surface Ru bonded to 9 Ru, and to C of the species; its sort is unchecked against measurements", "r²SCAN": -0.35, "RPBE": -0.32, "PBEsol": -0.32}, {"member": "bare Mo(110)", "note": "3d5/2 of surface Mo bonded to 10 Mo, and to C of the species; its sort is unchecked against measurements", "r²SCAN": -0.16, "RPBE": -0.17, "PBEsol": -0.17}, {"member": "Mo(110), with half a layer of O in threefold hollows (2×1)", "note": "3d5/2 of surface Mo bonded to O and 10 Mo, and to C of the species; its sort is unchecked against measurements", "r²SCAN": 0.24, "RPBE": 0.2, "PBEsol": 0.19}, {"member": "bare W(110)", "note": "4f7/2 of surface W bonded to 10 W, and to C of the species; its sort is unchecked against measurements", "r²SCAN": -0.24, "RPBE": -0.23, "PBEsol": -0.22}], "agreement": {"margin": 0.1, "all methods": {"on_each_member's_sign": {"agree": 5, "disagree": 0}, "on_each_pair's_order": {"agree": 5, "disagree": 0, "too_close_to_tell": 5}}, "RPBE against r²SCAN": {"on_each_member's_sign": {"agree": 5, "disagree": 0}, "on_each_pair's_order": {"agree": 5, "disagree": 0, "too_close_to_tell": 5}, "mean_difference": 0.0, "mean_absolute_difference_as_percent_of_the_mean_size": 8.2, "mean_absolute_difference_in_changes_between_members_as_percent_of_their_mean_size": 12.7}, "PBEsol against r²SCAN": {"on_each_member's_sign": {"agree": 5, "disagree": 0}, "on_each_pair's_order": {"agree": 5, "disagree": 0, "too_close_to_tell": 5}, "mean_difference": 0.0, "mean_absolute_difference_as_percent_of_the_mean_size": 9.8, "mean_absolute_difference_in_changes_between_members_as_percent_of_their_mean_size": 15.1}}}]}